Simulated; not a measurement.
{"series": "dissociative adsorption, as the reaction changes (crystal: GaP; face: (001)-2×4 with mixed dimers; cover of the other sites: none; at the two atoms of one dimer (bare Ga and bare P))", "what_changes": "the reaction", "about": "These values are gathered from the members' own records, and the series may have further members that aren't given here. A pair of members is compared in the methods that have both. The methods disagree on it if two put it in opposite orders, each by more than any stated margin, and it's otherwise too close to tell if one is within that margin. Signs are counted likewise. A percentage is null where the mean size is within the margin. Agreement between methods doesn't show that they're right.", "quantities": [{"quantity": "the barrier from the lowest earlier minimum on the surface to the saddle, in eV", "methods_and_checks": ["Plane-wave PAW DFT on slabs in the DFT code, with no zero-point terms. A learned potential proposed the structures, r²SCAN+rVV10 converged them, and any other method is a single point on those. This sort of step missed our check against measurements. Against 3 measured activation energies of hydrides' and HCl's sticking on Si(001) and Ge(001), with zero-point terms added and the lowest of our mechanisms for each, r²SCAN+rVV10 was off by 0.33 eV on average (98% of their mean size), and too low in each. On the same structures the error was 0.26 eV (77%) in HSE06-D3(BJ), 0.21 eV (62%) in rev-vdW-DF2, 0.19 eV (57%) in RPBE. An apparent activation energy of sticking is only a rough measure of the saddle's energy from the gas. RPBE has no dispersion term, so can put a state that dispersion binds, as it does a large adsorbed molecule, far too high. The methods' agreement is therefore also counted without it."], "members": [{"member": "Al(CH₃)₃(g) → Al(CH₃)₂* + CH₃*", "note": "No path was found."}, {"member": "AsH₃(g) → AsH₂* + H*", "r²SCAN+rVV10": 0.81, "HSE06-D3(BJ)": 0.85, "rev-vdW-DF2": 0.8, "RPBE": 0.83, "ωB97M-V": 1.1}, {"member": "CBr₄(g) → CBr₃* + Br*", "note": "No path was found."}, {"member": "Ga(CH₃)₃(g) → Ga(CH₃)₂* + CH₃*", "note": "A path with no barrier was found."}, {"member": "Ga(C₂H₅)₃(g) → Ga(C₂H₅)₂* + C₂H₅*", "r²SCAN+rVV10": 0.45, "HSE06-D3(BJ)": 0.45, "rev-vdW-DF2": 0.45, "RPBE": 0.21, "ωB97M-V": 0.54}, {"member": "In(CH₃)₃(g) → In(CH₃)₂* + CH₃*", "note": "A path with no barrier was found."}, {"member": "PH₃(g) → PH₂* + H*", "r²SCAN+rVV10": 0.95, "HSE06-D3(BJ)": 0.99, "rev-vdW-DF2": 0.93, "RPBE": 0.95, "ωB97M-V": 1.25}, {"member": "SiH₄(g) → SiH₃* + H*", "r²SCAN+rVV10": 0.59, "HSE06-D3(BJ)": 0.58, "rev-vdW-DF2": 0.67, "RPBE": 0.71, "ωB97M-V": 0.81}, {"member": "Zn(CH₃)₂(g) → ZnCH₃* + CH₃*", "note": "A path with no barrier was found."}], "agreement": {"margin": 0.03, "all methods but RPBE": {"on_each_member's_sign": {"agree": 4, "disagree": 0}, "on_each_pair's_order": {"agree": 6, "disagree": 0}}, "all methods": {"on_each_member's_sign": {"agree": 4, "disagree": 0}, "on_each_pair's_order": {"agree": 6, "disagree": 0}}, "HSE06-D3(BJ) against r²SCAN+rVV10": {"on_each_member's_sign": {"agree": 4, "disagree": 0}, "on_each_pair's_order": {"agree": 6, "disagree": 0}, "mean_difference": 0.0175, "mean_absolute_difference_as_percent_of_the_mean_size": 3.2, "mean_absolute_difference_in_changes_between_members_as_percent_of_their_mean_size": 11.0}, "rev-vdW-DF2 against r²SCAN+rVV10": {"on_each_member's_sign": {"agree": 4, "disagree": 0}, "on_each_pair's_order": {"agree": 6, "disagree": 0}, "mean_difference": 0.0125, "mean_absolute_difference_as_percent_of_the_mean_size": 3.9, "mean_absolute_difference_in_changes_between_members_as_percent_of_their_mean_size": 18.0}, "ωB97M-V against r²SCAN+rVV10": {"on_each_member's_sign": {"agree": 4, "disagree": 0}, "on_each_pair's_order": {"agree": 6, "disagree": 0}, "mean_difference": 0.225, "mean_absolute_difference_as_percent_of_the_mean_size": 32.1, "mean_absolute_difference_in_changes_between_members_as_percent_of_their_mean_size": 40.7}, "RPBE against r²SCAN+rVV10": {"on_each_member's_sign": {"agree": 4, "disagree": 0}, "on_each_pair's_order": {"agree": 6, "disagree": 0}, "mean_difference": -0.025, "mean_absolute_difference_as_percent_of_the_mean_size": 13.6, "mean_absolute_difference_in_changes_between_members_as_percent_of_their_mean_size": 64.0}}}, {"quantity": "the largest rise on the whole way from the reactants to the products, any desorption included, in eV", "methods_and_checks": ["Plane-wave PAW DFT on slabs in the DFT code, with no zero-point terms. A learned potential proposed the structures, r²SCAN+rVV10 converged them, and any other method is a single point on those. This sort of step missed our check against measurements. Against 3 measured activation energies of hydrides' and HCl's sticking on Si(001) and Ge(001), with zero-point terms added and the lowest of our mechanisms for each, r²SCAN+rVV10 was off by 0.33 eV on average (98% of their mean size), and too low in each. On the same structures the error was 0.26 eV (77%) in HSE06-D3(BJ), 0.21 eV (62%) in rev-vdW-DF2, 0.19 eV (57%) in RPBE. An apparent activation energy of sticking is only a rough measure of the saddle's energy from the gas. RPBE has no dispersion term, so can put a state that dispersion binds, as it does a large adsorbed molecule, far too high. The methods' agreement is therefore also counted without it."], "members": [{"member": "Al(CH₃)₃(g) → Al(CH₃)₂* + CH₃*", "note": "No path was found."}, {"member": "AsH₃(g) → AsH₂* + H*", "r²SCAN+rVV10": 0.81, "HSE06-D3(BJ)": 0.85, "rev-vdW-DF2": 0.8, "RPBE": 0.83, "ωB97M-V": 1.1}, {"member": "CBr₄(g) → CBr₃* + Br*", "note": "No path was found."}, {"member": "Ga(CH₃)₃(g) → Ga(CH₃)₂* + CH₃*", "note": "A path with no barrier was found. The rise from the adsorbed complex is unknown."}, {"member": "Ga(C₂H₅)₃(g) → Ga(C₂H₅)₂* + C₂H₅*", "r²SCAN+rVV10": 0.45, "HSE06-D3(BJ)": 0.45, "rev-vdW-DF2": 0.45, "RPBE": 0.24, "ωB97M-V": 0.54}, {"member": "In(CH₃)₃(g) → In(CH₃)₂* + CH₃*", "note": "A path with no barrier was found. The rise from the adsorbed complex is unknown."}, {"member": "PH₃(g) → PH₂* + H*", "r²SCAN+rVV10": 0.95, "HSE06-D3(BJ)": 0.99, "rev-vdW-DF2": 0.93, "RPBE": 0.95, "ωB97M-V": 1.25}, {"member": "SiH₄(g) → SiH₃* + H*", "r²SCAN+rVV10": 0.59, "HSE06-D3(BJ)": 0.58, "rev-vdW-DF2": 0.67, "RPBE": 0.76, "ωB97M-V": 0.81}, {"member": "Zn(CH₃)₂(g) → ZnCH₃* + CH₃*", "note": "A path with no barrier was found. The rise from the adsorbed complex is unknown."}], "agreement": {"margin": 0.03, "all methods but RPBE": {"on_each_member's_sign": {"agree": 4, "disagree": 0}, "on_each_pair's_order": {"agree": 6, "disagree": 0}}, "all methods": {"on_each_member's_sign": {"agree": 4, "disagree": 0}, "on_each_pair's_order": {"agree": 6, "disagree": 0}}, "HSE06-D3(BJ) against r²SCAN+rVV10": {"on_each_member's_sign": {"agree": 4, "disagree": 0}, "on_each_pair's_order": {"agree": 6, "disagree": 0}, "mean_difference": 0.0175, "mean_absolute_difference_as_percent_of_the_mean_size": 3.2, "mean_absolute_difference_in_changes_between_members_as_percent_of_their_mean_size": 11.0}, "rev-vdW-DF2 against r²SCAN+rVV10": {"on_each_member's_sign": {"agree": 4, "disagree": 0}, "on_each_pair's_order": {"agree": 6, "disagree": 0}, "mean_difference": 0.0125, "mean_absolute_difference_as_percent_of_the_mean_size": 3.9, "mean_absolute_difference_in_changes_between_members_as_percent_of_their_mean_size": 18.0}, "ωB97M-V against r²SCAN+rVV10": {"on_each_member's_sign": {"agree": 4, "disagree": 0}, "on_each_pair's_order": {"agree": 6, "disagree": 0}, "mean_difference": 0.225, "mean_absolute_difference_as_percent_of_the_mean_size": 32.1, "mean_absolute_difference_in_changes_between_members_as_percent_of_their_mean_size": 40.7}, "RPBE against r²SCAN+rVV10": {"on_each_member's_sign": {"agree": 4, "disagree": 0}, "on_each_pair's_order": {"agree": 6, "disagree": 0}, "mean_difference": -0.005, "mean_absolute_difference_as_percent_of_the_mean_size": 14.3, "mean_absolute_difference_in_changes_between_members_as_percent_of_their_mean_size": 67.4}}}, {"quantity": "the saddle's energy from the gas, in eV", "methods_and_checks": ["Plane-wave PAW DFT on slabs in the DFT code, with no zero-point terms. A learned potential proposed the structures, r²SCAN+rVV10 converged them, and any other method is a single point on those. This sort of step missed our check against measurements. Against 3 measured activation energies of hydrides' and HCl's sticking on Si(001) and Ge(001), with zero-point terms added and the lowest of our mechanisms for each, r²SCAN+rVV10 was off by 0.33 eV on average (98% of their mean size), and too low in each. On the same structures the error was 0.26 eV (77%) in HSE06-D3(BJ), 0.21 eV (62%) in rev-vdW-DF2, 0.19 eV (57%) in RPBE. An apparent activation energy of sticking is only a rough measure of the saddle's energy from the gas. RPBE has no dispersion term, so can put a state that dispersion binds, as it does a large adsorbed molecule, far too high. The methods' agreement is therefore also counted without it."], "members": [{"member": "Al(CH₃)₃(g) → Al(CH₃)₂* + CH₃*", "note": "No path was found."}, {"member": "AsH₃(g) → AsH₂* + H*", "r²SCAN+rVV10": 0.25, "HSE06-D3(BJ)": 0.19, "rev-vdW-DF2": 0.37, "RPBE": 0.67, "ωB97M-V": 0.58}, {"member": "CBr₄(g) → CBr₃* + Br*", "note": "No path was found."}, {"member": "Ga(CH₃)₃(g) → Ga(CH₃)₂* + CH₃*", "note": "A path with no barrier was found."}, {"member": "Ga(C₂H₅)₃(g) → Ga(C₂H₅)₂* + C₂H₅*", "r²SCAN+rVV10": -0.71, "HSE06-D3(BJ)": -0.83, "rev-vdW-DF2": -0.52, "RPBE": 0.24, "ωB97M-V": -0.59}, {"member": "In(CH₃)₃(g) → In(CH₃)₂* + CH₃*", "note": "A path with no barrier was found."}, {"member": "PH₃(g) → PH₂* + H*", "r²SCAN+rVV10": 0.23, "HSE06-D3(BJ)": 0.22, "rev-vdW-DF2": 0.36, "RPBE": 0.66, "ωB97M-V": 0.62}, {"member": "SiH₄(g) → SiH₃* + H*", "r²SCAN+rVV10": 0.34, "HSE06-D3(BJ)": 0.28, "rev-vdW-DF2": 0.48, "RPBE": 0.76, "ωB97M-V": 0.56}, {"member": "Zn(CH₃)₂(g) → ZnCH₃* + CH₃*", "note": "A path with no barrier was found."}], "agreement": {"margin": 0.03, "all methods but RPBE": {"on_each_member's_sign": {"agree": 4, "disagree": 0}, "on_each_pair's_order": {"agree": 3, "disagree": 1, "too_close_to_tell": 2}}, "all methods": {"on_each_member's_sign": {"agree": 3, "disagree": 1}, "on_each_pair's_order": {"agree": 3, "disagree": 1, "too_close_to_tell": 2}}, "HSE06-D3(BJ) against r²SCAN+rVV10": {"on_each_member's_sign": {"agree": 4, "disagree": 0}, "on_each_pair's_order": {"agree": 5, "disagree": 0, "too_close_to_tell": 1}, "mean_difference": -0.0625, "mean_absolute_difference_as_percent_of_the_mean_size": 16.3, "mean_absolute_difference_in_changes_between_members_as_percent_of_their_mean_size": 10.4}, "rev-vdW-DF2 against r²SCAN+rVV10": {"on_each_member's_sign": {"agree": 4, "disagree": 0}, "on_each_pair's_order": {"agree": 5, "disagree": 0, "too_close_to_tell": 1}, "mean_difference": 0.145, "mean_absolute_difference_as_percent_of_the_mean_size": 37.9, "mean_absolute_difference_in_changes_between_members_as_percent_of_their_mean_size": 6.9}, "ωB97M-V against r²SCAN+rVV10": {"on_each_member's_sign": {"agree": 4, "disagree": 0}, "on_each_pair's_order": {"agree": 3, "disagree": 1, "too_close_to_tell": 2}, "mean_difference": 0.265, "mean_absolute_difference_as_percent_of_the_mean_size": 69.3, "mean_absolute_difference_in_changes_between_members_as_percent_of_their_mean_size": 29.0}, "RPBE against r²SCAN+rVV10": {"on_each_member's_sign": {"agree": 3, "disagree": 1}, "on_each_pair's_order": {"agree": 5, "disagree": 0, "too_close_to_tell": 1}, "mean_difference": 0.555, "mean_absolute_difference_as_percent_of_the_mean_size": 145.1, "mean_absolute_difference_in_changes_between_members_as_percent_of_their_mean_size": 50.5}}}, {"quantity": "the adsorption energy, in eV", "methods_and_checks": ["Plane-wave PAW DFT on slabs in the DFT code, with no zero-point terms. A learned potential proposed the structures, r²SCAN+rVV10 converged them, and any other method is a single point on those. This sort of step missed our check against measurements. Against 3 measured activation energies of hydrides' and HCl's sticking on Si(001) and Ge(001), with zero-point terms added and the lowest of our mechanisms for each, r²SCAN+rVV10 was off by 0.33 eV on average (98% of their mean size), and too low in each. On the same structures the error was 0.26 eV (77%) in HSE06-D3(BJ), 0.21 eV (62%) in rev-vdW-DF2, 0.19 eV (57%) in RPBE. An apparent activation energy of sticking is only a rough measure of the saddle's energy from the gas. RPBE has no dispersion term, so can put a state that dispersion binds, as it does a large adsorbed molecule, far too high. The methods' agreement is therefore also counted without it."], "members": [{"member": "Al(CH₃)₃(g) → Al(CH₃)₂* + CH₃*", "r²SCAN+rVV10": -1.4, "HSE06-D3(BJ)": -1.49, "rev-vdW-DF2": -1.1, "RPBE": -0.54, "ωB97M-V": -1.35}, {"member": "AsH₃(g) → AsH₂* + H*", "r²SCAN+rVV10": -0.56, "HSE06-D3(BJ)": -0.66, "rev-vdW-DF2": -0.43, "RPBE": -0.16, "ωB97M-V": -0.52}, {"member": "CBr₄(g) → CBr₃* + Br*", "r²SCAN+rVV10": -0.77, "HSE06-D3(BJ)": -0.85, "rev-vdW-DF2": -0.69, "RPBE": -0.02, "ωB97M-V": -0.51}, {"member": "Ga(CH₃)₃(g) → Ga(CH₃)₂* + CH₃*", "r²SCAN+rVV10": -0.86, "HSE06-D3(BJ)": -0.98, "rev-vdW-DF2": -0.73, "RPBE": -0.15, "ωB97M-V": -0.81}, {"member": "Ga(C₂H₅)₃(g) → Ga(C₂H₅)₂* + C₂H₅*", "r²SCAN+rVV10": -1.16, "HSE06-D3(BJ)": -1.28, "rev-vdW-DF2": -0.96, "RPBE": 0.03, "ωB97M-V": -1.14}, {"member": "In(CH₃)₃(g) → In(CH₃)₂* + CH₃*", "note": "Its own record lists a doubt. A deeper minimum, in which a bond had already parted, isn't counted.", "r²SCAN+rVV10": -0.96, "HSE06-D3(BJ)": -1.08, "rev-vdW-DF2": -0.79, "RPBE": -0.12, "ωB97M-V": -0.91}, {"member": "PH₃(g) → PH₂* + H*", "r²SCAN+rVV10": -0.72, "HSE06-D3(BJ)": -0.77, "rev-vdW-DF2": -0.58, "RPBE": -0.29, "ωB97M-V": -0.64}, {"member": "SiH₄(g) → SiH₃* + H*", "r²SCAN+rVV10": -0.25, "HSE06-D3(BJ)": -0.3, "rev-vdW-DF2": -0.19, "RPBE": 0.05, "ωB97M-V": -0.25}, {"member": "Zn(CH₃)₂(g) → ZnCH₃* + CH₃*", "r²SCAN+rVV10": -0.58, "HSE06-D3(BJ)": -0.67, "rev-vdW-DF2": -0.42, "RPBE": 0.24, "ωB97M-V": -0.57}], "agreement": {"margin": 0.03, "all methods but RPBE": {"on_each_member's_sign": {"agree": 9, "disagree": 0}, "on_each_pair's_order": {"agree": 32, "disagree": 2, "too_close_to_tell": 2}}, "all methods": {"on_each_member's_sign": {"agree": 5, "disagree": 2, "too_close_to_tell": 2}, "on_each_pair's_order": {"agree": 20, "disagree": 13, "too_close_to_tell": 3}}, "HSE06-D3(BJ) against r²SCAN+rVV10": {"on_each_member's_sign": {"agree": 9, "disagree": 0}, "on_each_pair's_order": {"agree": 35, "disagree": 0, "too_close_to_tell": 1}, "mean_difference": -0.0911, "mean_absolute_difference_as_percent_of_the_mean_size": 11.3, "mean_absolute_difference_in_changes_between_members_as_percent_of_their_mean_size": 7.9}, "rev-vdW-DF2 against r²SCAN+rVV10": {"on_each_member's_sign": {"agree": 9, "disagree": 0}, "on_each_pair's_order": {"agree": 35, "disagree": 0, "too_close_to_tell": 1}, "mean_difference": 0.152, "mean_absolute_difference_as_percent_of_the_mean_size": 18.9, "mean_absolute_difference_in_changes_between_members_as_percent_of_their_mean_size": 19.6}, "ωB97M-V against r²SCAN+rVV10": {"on_each_member's_sign": {"agree": 9, "disagree": 0}, "on_each_pair's_order": {"agree": 32, "disagree": 2, "too_close_to_tell": 2}, "mean_difference": 0.0622, "mean_absolute_difference_as_percent_of_the_mean_size": 7.7, "mean_absolute_difference_in_changes_between_members_as_percent_of_their_mean_size": 18.1}, "RPBE against r²SCAN+rVV10": {"on_each_member's_sign": {"agree": 5, "disagree": 2, "too_close_to_tell": 2}, "on_each_pair's_order": {"agree": 21, "disagree": 11, "too_close_to_tell": 4}, "mean_difference": 0.7, "mean_absolute_difference_as_percent_of_the_mean_size": 86.8, "mean_absolute_difference_in_changes_between_members_as_percent_of_their_mean_size": 80.4}}}, {"quantity": "the reaction energy, in eV", "methods_and_checks": ["Plane-wave PAW DFT on slabs in the DFT code, with no zero-point terms. A learned potential proposed the structures, r²SCAN+rVV10 converged them, and any other method is a single point on those. This sort of step missed our check against measurements. Against 3 measured activation energies of hydrides' and HCl's sticking on Si(001) and Ge(001), with zero-point terms added and the lowest of our mechanisms for each, r²SCAN+rVV10 was off by 0.33 eV on average (98% of their mean size), and too low in each. On the same structures the error was 0.26 eV (77%) in HSE06-D3(BJ), 0.21 eV (62%) in rev-vdW-DF2, 0.19 eV (57%) in RPBE. An apparent activation energy of sticking is only a rough measure of the saddle's energy from the gas. RPBE has no dispersion term, so can put a state that dispersion binds, as it does a large adsorbed molecule, far too high. The methods' agreement is therefore also counted without it."], "members": [{"member": "Al(CH₃)₃(g) → Al(CH₃)₂* + CH₃*", "r²SCAN+rVV10": -1.36, "HSE06-D3(BJ)": -1.52, "rev-vdW-DF2": -1.19, "RPBE": -0.59, "ωB97M-V": -1.37}, {"member": "AsH₃(g) → AsH₂* + H*", "r²SCAN+rVV10": -1.14, "HSE06-D3(BJ)": -1.25, "rev-vdW-DF2": -0.99, "RPBE": -0.72, "ωB97M-V": -1.12}, {"member": "CBr₄(g) → CBr₃* + Br*", "r²SCAN+rVV10": -2.75, "HSE06-D3(BJ)": -2.98, "rev-vdW-DF2": -2.48, "RPBE": -1.57, "ωB97M-V": -2.74}, {"member": "Ga(CH₃)₃(g) → Ga(CH₃)₂* + CH₃*", "r²SCAN+rVV10": -1.4, "HSE06-D3(BJ)": -1.5, "rev-vdW-DF2": -1.2, "RPBE": -0.68, "ωB97M-V": -1.37}, {"member": "Ga(C₂H₅)₃(g) → Ga(C₂H₅)₂* + C₂H₅*", "note": "In RPBE another of its products lies lower.", "r²SCAN+rVV10": -1.69, "HSE06-D3(BJ)": -1.86, "rev-vdW-DF2": -1.51, "RPBE": -0.64, "ωB97M-V": -1.69}, {"member": "In(CH₃)₃(g) → In(CH₃)₂* + CH₃*", "note": "Its own record lists a doubt. In RPBE another of its products lies lower. A deeper minimum, in which a bond had already parted, isn't counted.", "r²SCAN+rVV10": -1.73, "HSE06-D3(BJ)": -1.88, "rev-vdW-DF2": -1.51, "RPBE": -0.82, "ωB97M-V": -1.7}, {"member": "PH₃(g) → PH₂* + H*", "r²SCAN+rVV10": -0.96, "HSE06-D3(BJ)": -1.04, "rev-vdW-DF2": -0.81, "RPBE": -0.55, "ωB97M-V": -0.93}, {"member": "SiH₄(g) → SiH₃* + H*", "r²SCAN+rVV10": -0.91, "HSE06-D3(BJ)": -1.03, "rev-vdW-DF2": -0.75, "RPBE": -0.42, "ωB97M-V": -0.9}, {"member": "Zn(CH₃)₂(g) → ZnCH₃* + CH₃*", "r²SCAN+rVV10": -1.43, "HSE06-D3(BJ)": -1.55, "rev-vdW-DF2": -1.22, "RPBE": -0.76, "ωB97M-V": -1.42}], "agreement": {"margin": 0.03, "all methods but RPBE": {"on_each_member's_sign": {"agree": 9, "disagree": 0}, "on_each_pair's_order": {"agree": 31, "disagree": 0, "too_close_to_tell": 5}}, "all methods": {"on_each_member's_sign": {"agree": 9, "disagree": 0}, "on_each_pair's_order": {"agree": 26, "disagree": 5, "too_close_to_tell": 5}}, "HSE06-D3(BJ) against r²SCAN+rVV10": {"on_each_member's_sign": {"agree": 9, "disagree": 0}, "on_each_pair's_order": {"agree": 31, "disagree": 0, "too_close_to_tell": 5}, "mean_difference": -0.138, "mean_absolute_difference_as_percent_of_the_mean_size": 9.3, "mean_absolute_difference_in_changes_between_members_as_percent_of_their_mean_size": 8.7}, "rev-vdW-DF2 against r²SCAN+rVV10": {"on_each_member's_sign": {"agree": 9, "disagree": 0}, "on_each_pair's_order": {"agree": 32, "disagree": 0, "too_close_to_tell": 4}, "mean_difference": 0.19, "mean_absolute_difference_as_percent_of_the_mean_size": 12.8, "mean_absolute_difference_in_changes_between_members_as_percent_of_their_mean_size": 7.6}, "ωB97M-V against r²SCAN+rVV10": {"on_each_member's_sign": {"agree": 9, "disagree": 0}, "on_each_pair's_order": {"agree": 32, "disagree": 0, "too_close_to_tell": 4}, "mean_difference": 0.0144, "mean_absolute_difference_as_percent_of_the_mean_size": 1.1, "mean_absolute_difference_in_changes_between_members_as_percent_of_their_mean_size": 2.8}, "RPBE against r²SCAN+rVV10": {"on_each_member's_sign": {"agree": 9, "disagree": 0}, "on_each_pair's_order": {"agree": 30, "disagree": 5, "too_close_to_tell": 1}, "mean_difference": 0.736, "mean_absolute_difference_as_percent_of_the_mean_size": 49.5, "mean_absolute_difference_in_changes_between_members_as_percent_of_their_mean_size": 54.5}}}]}